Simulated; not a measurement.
{"material": "amorphous Ge₂₅S₄₈Te₂₇", "nominal_atomic_percent": {"Ge": 25.0, "S": 48.0, "Te": 27.0}, "how_its_cells_were_made": "A learned potential (a NEP) cooled 6 melts of about 100 atoms (starting temperature 1200 K) at 0.7 K/ps, under 0.3 GPa, and another, PET-MAD, annealed them. VASP, in r²SCAN+rVV10 without spin, then relaxed each glass's atoms and volume at 0 K. The melts were cooled under a load, which was chosen to bring six trial glasses near their measured densities. So fast a quench leaves more disorder than a real glass has, and the composition may really crystallise or unmix.", "cell": "Number 3 of 6. One cell's values scatter about the glass's.", "atoms_in_the_cell": {"Ge": 25, "S": 48, "Te": 27}, "structure": {"method": "A learned potential's quench, last relaxed in r²SCAN+rVV10 by our DFT code.", "cubic_cell_side_angstrom": 14.546, "positions_angstrom": {"Ge": [[3.92, 7.84, 2.62], [11.89, 3.9, 4.07], [0.55, 6.23, 13.1], [12.29, 12.13, 3.07], [10.81, 2.51, 6.44], [8.7, 13.46, 11.23], [9.42, 9.04, 12.29], [6.66, 0.15, 13.67], [6.46, 11.24, 12.77], [12.41, 7.89, 11.52], [4.16, 13.11, 6.48], [2.44, 10.84, 2.77], [3.07, 5.03, 9.18], [10.64, 11.03, 9.83], [7.83, 5.57, 11.78], [13.66, 10.4, 7.82], [7.31, 8.13, 3.6], [2.39, 5.16, 0.59], [5.95, 4.59, 8.98], [0.22, 5.23, 9.81], [13.58, 7.11, 7.06], [6.71, 3.04, 13.25], [0.84, 12.5, 5.33], [10.32, 14.22, 8.34], [4.84, 10.04, 5.03]], "S": [[12.94, 2.88, 5.79], [10.1, 0.39, 6.26], [1.28, 10.44, 4.64], [7.51, 6.06, 9.61], [5.61, 1.39, 12.12], [4.55, 11.38, 3.27], [12.73, 10.18, 9.89], [4.11, 10.89, 6.94], [9.8, 3.57, 4.77], [0.49, 8.66, 7.8], [8.52, 3.44, 11.96], [12.28, 0.49, 9.11], [2.78, 6.15, 13.18], [10.16, 3.47, 8.29], [13.19, 10.24, 2.34], [8.19, 10.21, 13.76], [12.37, 10.18, 5.99], [13.53, 13.44, 4.49], [7.03, 9.68, 5.19], [1.88, 6.72, 9.98], [14.07, 4.64, 11.85], [9.52, 6.8, 12.53], [3.44, 5.67, 2.5], [3.09, 3.06, 0.26], [6.58, 2.73, 7.9], [1.53, 12.45, 1.55], [12.51, 6.03, 3.76], [5.73, 12.78, 14.32], [12.92, 5.77, 8.74], [2.57, 13.9, 5.02], [4.5, 4.14, 10.63], [10.65, 12.44, 11.51], [14.48, 8.27, 12.58], [6.93, 1.84, 0.59], [8.8, 14.41, 13.21], [10.2, 12.02, 7.91], [6.84, 12.29, 10.84], [11.46, 9.4, 13.02], [3.81, 8.07, 4.83], [2.35, 8.97, 1.54], [9.13, 9.41, 10.1], [7.08, 6.11, 4.56], [0.19, 5.52, 0.66], [8.57, 0.35, 9.54], [11.91, 13.43, 1.29], [4.51, 5.69, 7.63], [5.95, 8.35, 1.81], [1.37, 3.68, 8.67]], "Te": [[10.18, 0.29, 2.25], [2.64, 1.96, 2.35], [9.77, 5.8, 1.8], [3.12, 10.56, 10.5], [6.41, 0.42, 3.44], [8.47, 12.56, 2.19], [7.27, 4.82, 2.55], [3.0, 14.09, 12.5], [9.97, 11.56, 4.24], [1.28, 12.0, 11.93], [4.81, 2.7, 3.85], [4.31, 2.02, 7.43], [9.71, 8.5, 2.73], [0.52, 12.53, 7.93], [0.09, 6.18, 4.88], [4.64, 9.43, 12.48], [11.53, 2.5, 10.17], [12.59, 2.43, 2.04], [14.44, 11.06, 0.42], [11.21, 3.58, 14.47], [6.59, 13.8, 5.88], [3.86, 14.26, 8.83], [0.01, 0.77, 13.79], [6.07, 5.48, 13.71], [11.25, 8.18, 6.65], [11.99, 1.22, 13.06], [1.42, 1.56, 11.52]]}}, "density": {"method": "The volume that VASP's r²SCAN+rVV10 gave after the learned potential's quench.", "known_error": "It was about 4% under the measured density in 32 chalcogenide glasses and films.", "g_per_cm3": 3.67}, "thermal_conductivity": {"method": "Calculated by the harmonic theory of Allen and Feldman, in r²SCAN+rVV10 without spin, by our plane-wave PAW DFT code. That relaxed the cell's atoms again at its volume, to 0.003 eV/Å, and found its force constants by perturbation theory, at 300 eV and Γ. They were interpolated to 4×4×4 wavevectors, with the long-ranged forces of the Born charges. A mode's diffusivity sums its couplings to the others by the heat flux, and we gave that sum's delta function a Gaussian's standard deviation of 0.49 meV, which is four spacings of the lower half of the modes. The modes have Bose–Einstein statistics, and the structure is frozen at every temperature. Anharmonicity, the long free paths of sound waves, any electrons' heat and a film's interfaces are left out.", "known_error": "It usually reads low, and it failed its check on changes. For about 35 chalcogenide glasses and films at room temperature, it gave a median of about 0.75 of the measured value, and 0.6 to 1.15 for eight in ten. Most bulk selenides read about 0.7, as did Ge₂Sb₂Te₅, the best-measured film, while one laboratory's films and two Te-rich glasses mostly read high. It followed the changes among bulk Ge–Ga–Se glasses, but among like tellurides it did worse than assuming none. Other temperatures are unchecked, and many such glasses soften or crystallise below 600 K.", "at_300_k_w_per_m_k": 0.139, "along_x_y_and_z_at_300_k_w_per_m_k": [0.139, 0.156, 0.121], "by_temperature_w_per_m_k": {"100 K": 0.119, "150 K": 0.129, "200 K": 0.134, "250 K": 0.137, "300 K": 0.139, "400 K": 0.141, "500 K": 0.142, "600 K": 0.142}}, "dielectric_response": {"method": "Perturbation theory in r²SCAN+rVV10 by our DFT code, on one shifted k-point, with the ions' part from the harmonic modes at Γ. One soft mode can dominate that part in a cell.", "known_error": "These weren't checked against measurements, and defect levels in a quenched cell's gap can inflate them. In 99 chalcogenide cells the electronic constant was a median 6% above that of a method in VASP, and the static one 9%.", "electronic_dielectric_constant": 6.58, "static_dielectric_constant": 10.7, "mean_born_charges_e": {"Ge": 2.58, "S": -1.39, "Te": 0.09}}, "run_times": ["r²SCAN+rVV10 relaxation, perturbation theory with a field and Allen–Feldman sums in our DFT code (100 atoms): 866 s on 16 vCPUs (AMD EPYC)."]}